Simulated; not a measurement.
{"formula": "FeP4O12", "space_group": "P-1", "property": "magnetic ordering temperature, exchange couplings and magnons", "method": {"name": "r²SCAN+U (U = 2.5 eV on Fe) fit to collinear orders' energies, with a classical Monte Carlo", "program": "The DFT code and UppASD 6.0.2", "known_error": "On oxides and fluorides with a U it was mostly too low, and came within a quarter of the measured ordering temperature for 7 of 9 in our first test but only 1 of 11 in a second, where it gave 0.1 to 2 times the measured one, and it was far too high for a ferromagnetic iodide."}, "notes": ["These values belong to the calculated collinear order, which may well not be the real one, and another order would have others.", "The couplings are from the energies of collinear orders, with the relaxed crystal held. 18 runs were made, in cells of up to 68 atoms. The k-meshes have 12 to 24 points.", "The Curie–Weiss temperature is much rougher than an ordering temperature, and can have the wrong sign where couplings compete.", "With the same couplings, quantum spins S would have mean-field and Curie–Weiss temperatures (S + 1)/S times as large as these classical ones.", "With a U the couplings and magnons may still be too strong. Classical spins order too low, which can hide that in the temperature.", "An element's sites are numbered as they come in the structure.", "The remaining notes are on the crystal's structure and ground state.", "In our tests on oxides, the gap in r²SCAN with a U missed measured ones by 0.5 eV on average, and was about as often too wide as too narrow.", "r²SCAN+U can choose the wrong magnetic order, or give one to a crystal that really has none."], "caution": "Some of these results are doubtful; see the notes after them.", "values": {"curie_temperature_K": null}, "structure": {"cell": {"a": 5.013, "b": 9.378, "c": 10.524, "alpha": 72.22, "beta": 86.03, "gamma": 84.28}, "sites": [["Fe", "1a", 0, 0, 0], ["Fe", "1g", 0, 0.5, 0.5], ["P", "2i", 0.1507, 0.2652, 0.1065], ["P", "2i", 0.2571, 0.626, 0.7155], ["P", "2i", 0.4686, 0.728, 0.4493], ["P", "2i", 0.4709, 0.9779, 0.1992], ["O", "2i", 0.0623, 0.2064, 0.0007], ["O", "2i", 0.0766, 0.5313, 0.6749], ["O", "2i", 0.0997, 0.7311, 0.7918], ["O", "2i", 0.234, 0.0239, 0.8304], ["O", "2i", 0.2352, 0.3087, 0.5442], ["O", "2i", 0.2762, 0.4115, 0.0581], ["O", "2i", 0.3077, 0.6205, 0.4144], ["O", "2i", 0.3102, 0.9199, 0.1141], ["O", "2i", 0.3499, 0.7565, 0.585], ["O", "2i", 0.3532, 0.1418, 0.2009], ["O", "2i", 0.412, 0.8936, 0.3529], ["O", "2i", 0.4973, 0.5362, 0.7876]], "relaxed_in": "r²SCAN+U (U = 2.5 eV on Fe)", "starting_structure": "a calculated one from the Materials Project"}, "ground_state": {"method": "r²SCAN+U", "program": "dft", "energy_above_hull_meV_per_atom": 87, "magnetic_order": "ferrimagnetic"}, "notes_on_the_results": {"notes": ["The fit is too poor for any of the figures below to be given as a value. Such a misfit comes from couplings of more than two spins, from orbitals that are filled differently in different orders, or from longer couplings than could be fitted.", "They are fitted to E = −Σ J e·e over pairs of unit vectors, so a positive J favours parallel spins. There are 7 couplings, out to 9.4 Å, which take in those of longer bonds. Of the couplings, 5 are too small to tell from none, and taken as none. The fit has no separate term for 2 bonds within that reach, the shortest at 7.80 Å, so their couplings are either missing or taken in by others. The fit misses the energies by 0.73 meV per spin, where those energies span 7.5 meV per spin. The spins are Fe2 4.0 and Fe1 4.0 μB, as their shares of the net moment when all are parallel.", "The chief couplings in meV, each with the first atom's number of such neighbours and how their spins lie: Fe2–Fe2 −1.28 (2 at 5.01 Å, parallel); Fe2–Fe1 +2.73 (2 at 9.03 Å, opposed).", "All of one atom's couplings add up to: Fe2 −8.03, Fe1 −5.47 meV. In such a sum each counts as positive where it favours this order. In the model, parallel spins lie 5.5 meV per spin below this order, with the structure held.", "Cooled in UppASD, the model ends in a spiral or canted state, 6.7 meV per spin below this order. In that state the Fe2–Fe2 pairs at 5.01 Å that are parallel in this order have a mean cosine of −1.00, and the Fe2–Fe1 pairs at 9.03 Å that are opposed in this order have a mean cosine of +1.00.", "In a classical Monte Carlo (UppASD) the cooled state orders at 9.1 K, against 27 K in mean field. That state isn't the collinear order that was calculated. In one direction its order has next to no stiffness, since its layers or chains are hardly coupled or since couplings cancel, and a lone layer or chain of such spins never quite orders. So the Monte Carlo's figure is only an estimate: the temperature at which the order spreads across the finite sample that was simulated, or across one of its layers. Whether and where the real crystal orders would depend on its anisotropy and on quantum fluctuations, which are left out. The Curie–Weiss temperature is +16 K for these classical spins.", "The remaining notes are on the crystal's structure and ground state.", "The crystal's relaxation began in space group C2/m with 34 atoms in the primitive cell, and didn't keep that symmetry."]}, "run_times": {"this_property": ["r²SCAN+U single point, 18 runs (spin-polarised): from 14 s (34 atoms, 24 k-points) to 61 s (68 atoms, 18 k-points) on 16 vCPUs, summing to 9.4 min.", "UppASD, classical Heisenberg Monte Carlo temperature scan with the model's ground state (2 spins and 3 couplings per cell, supercells of some thousands of spins): 41 s on 16 vCPUs (AMD EPYC).", "Together these used 2.7 vCPU-hours."]}}